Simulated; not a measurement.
{"formula": "BaCa(SO4)2", "space_group": "P-3m1", "property": "refractive index and optical absorption", "method": {"name": "r²SCAN by independent particles, moved to HSE06's gap, without excitons, local fields, phonons or spin–orbit coupling", "program": "dft", "known_error": "In our tests on 54 crystals with direct gaps over 1.2 eV, it missed the refractive index measured below the gap by 3% on average, while Abbe numbers were about a quarter too high, and absorption near the edge was often only half the measured."}, "notes": ["The onsets share the error of HSE06's gap. In our tests on 19 crystals other than halides to which it gave over 6 eV, HSE06 missed the measured gap, mostly an edge of absorption, by 0.65 eV on average, and was usually too narrow.", "The remaining notes are on the crystal's structure and ground state.", "The gap in r²SCAN is typically 20 to 30% too narrow, by our tests."], "structure": {"cell": {"a": 5.333, "c": 7.754}, "sites": [["Ba", "1a", 0, 0, 0], ["Ca", "1b", 0, 0, 0.5], ["S", "2d", "1/3", "2/3", 0.2331], ["O", "2d", "1/3", "2/3", 0.0427], ["O", "6i", 0.1823, 0.8177, 0.2961]], "relaxed_in": "r²SCAN", "starting_structure": "a calculated one from the Alexandria database"}, "values": {"refractive_index_at_long_wavelengths": 1.57, "electronic_permittivity": 2.45, "refractive_index_at_589_nm": 1.58, "refractive_index_at_589_nm_by_polarisation": {"across c": 1.57, "along c": 1.59}, "birefringence_at_long_wavelengths": 0.015, "birefringence_at_589_nm": 0.015, "abbe_number": 77, "onset_of_direct_absorption_at_1_per_μm_eV": 7.57, "onset_above_band_gap_eV": 0.38, "onset_of_direct_absorption_at_10_per_μm_eV": 8.78, "direct_absorption_at_589_nm_per_μm": 0, "efficiency_of_an_ideal_solar_cell_0.5_μm_thick_by_direct_absorption_percent": 0.0}, "ground_state": {"method": "r²SCAN", "program": "dft", "energy_above_hull_meV_per_atom": 37, "magnetic_order": "none"}, "notes_on_the_results": {"notes": ["Every transition is moved up by 1.18 eV, which makes the least direct gap 7.19 eV, as in HSE06. That is also its band gap.", "The transition across r²SCAN's least direct gap, at Γ, is forbidden or nearly so: its Kane energy 2|p|²/m is under 0.01 eV. The first transition at that point whose mean Kane energy is 1 eV or more lies 1.12 eV higher.", "Direct absorption that is under 1 per μm, but can still matter in a thick piece, begins at the least direct gap of 7.19 eV.", "Some polarisation reaches 1 per μm at 7.50 eV, and at 8.62 eV all of them do, a spread of 1.12 eV. By axis, it is first reached at 7.50 eV across c and 8.62 eV along c.", "Up to 14 eV, the mean ε₂, smoothed, has peaks of 1.8 at 9.3 eV, 3.7 at 11.5 eV and 3.0 at 12.7 eV."]}, "run_times": {"this_property": ["HSE06 single point with band energies (12 atoms, 36 k-points, bands at 3 k-points): 12 s on 16 vCPUs (AMD EPYC).", "r²SCAN single point with independent-particle optics, 2 runs (12 atoms, 108 k-points): 11 s (1 k-point for the optics, 37 empty bands) and 4.9 min (53 empty bands) on 4 vCPUs (AMD EPYC).", "Together these used 24 vCPU-minutes."]}}